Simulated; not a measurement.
{"material": "amorphous Zn₆₆In₃₄ oxide", "nominal_atomic_percent": {"In": 15.67, "O": 53.92, "Zn": 30.41}, "how_its_cells_were_made": "The learned potential PET-MAD-S 1.6 cooled 6 melts of about 102 atoms (starting temperature 2900 to 3100 K) at 64 to 69 K/ps, with its pressure corrected to DFT's, to 45% of their starting temperature, and then to 300 K in a few ps. VASP, in r²SCAN+rVV10 without spin, then relaxed each glass's atoms and volume at 0 K. Springs kept the hot anions from pairing. So fast a quench leaves more disorder than a real glass has, and the composition may really crystallise or unmix.", "cell": "Number 6 of 6. One cell's values scatter about the glass's.", "atoms_in_the_cell": {"In": 16, "O": 55, "Zn": 31}, "structure": {"method": "A learned potential's quench, last relaxed in r²SCAN+rVV10 by our DFT code.", "cubic_cell_side_angstrom": 10.853, "positions_angstrom": {"In": [[1.53, 4.77, 10.05], [3.27, 7.17, 10.7], [1.07, 9.92, 9.04], [5.25, 7.09, 2.76], [6.97, 7.05, 6.25], [3.36, 1.75, 8.29], [1.27, 7.49, 7.08], [6.63, 3.53, 7.57], [9.6, 1.97, 7.46], [8.7, 2.04, 1.99], [6.54, 10.34, 7.43], [9.97, 9.87, 1.74], [2.52, 9.47, 2.67], [9.69, 4.63, 5.17], [0.64, 1.5, 0.18], [2.27, 5.51, 4.33]], "O": [[0.61, 8.79, 2.78], [5.7, 5.52, 7.23], [2.9, 6.95, 5.74], [6.19, 10.83, 5.39], [5.36, 3.59, 1.32], [3.43, 9.75, 4.5], [1.36, 0.86, 4.44], [3.46, 7.74, 1.96], [2.06, 3.71, 3.07], [2.98, 4.16, 5.87], [6.37, 8.75, 1.59], [5.95, 7.88, 4.56], [9.68, 3.28, 3.61], [8.02, 6.83, 8.12], [5.04, 2.83, 8.86], [2.53, 0.39, 1.6], [9.79, 2.1, 9.62], [2.17, 0.83, 9.72], [1.25, 6.6, 0.33], [9.58, 7.79, 0.98], [8.77, 3.85, 1.11], [0.18, 5.72, 6.57], [0.86, 3.45, 0.68], [2.91, 9.12, 10.1], [2.5, 6.31, 8.53], [5.36, 8.48, 7.16], [5.37, 0.67, 0.53], [6.94, 6.11, 2.21], [8.71, 9.01, 3.38], [2.29, 9.35, 7.4], [0.32, 5.85, 3.55], [10.56, 1.08, 2.21], [9.04, 1.0, 5.5], [4.84, 0.04, 8.66], [3.15, 1.1, 6.39], [0.2, 2.95, 6.1], [10.25, 10.83, 7.9], [8.66, 6.44, 5.1], [6.23, 3.07, 5.58], [10.74, 8.11, 8.65], [7.02, 1.3, 2.98], [8.68, 3.92, 7.07], [7.61, 9.66, 9.27], [4.19, 2.02, 3.7], [7.39, 1.44, 8.14], [10.74, 10.39, 10.68], [2.02, 3.36, 8.6], [4.25, 5.33, 3.54], [7.0, 4.48, 9.76], [3.5, 5.05, 0.11], [8.34, 0.23, 0.84], [0.25, 8.81, 5.64], [8.07, 9.09, 6.43], [10.3, 5.23, 9.53], [5.26, 7.42, 9.96]], "Zn": [[6.41, 6.22, 9.06], [1.28, 4.27, 7.17], [6.72, 10.58, 1.76], [3.59, 4.33, 1.93], [10.47, 1.59, 4.3], [2.34, 1.76, 2.94], [4.71, 3.73, 4.68], [7.25, 1.61, 4.93], [10.39, 7.07, 10.25], [5.01, 4.06, 10.29], [0.41, 7.04, 1.98], [9.47, 5.6, 7.84], [6.09, 1.25, 9.67], [6.47, 8.77, 10.52], [7.03, 4.6, 1.15], [9.05, 3.84, 10.08], [2.03, 2.4, 5.53], [7.23, 9.45, 4.52], [8.97, 0.23, 9.79], [3.78, 5.7, 7.17], [4.27, 8.36, 5.55], [9.76, 10.11, 6.12], [3.62, 10.81, 10.85], [0.18, 4.05, 2.37], [1.86, 10.26, 5.7], [9.97, 7.79, 4.45], [5.29, 1.88, 2.13], [8.04, 7.6, 2.08], [8.91, 8.58, 8.24], [4.02, 9.06, 8.45], [4.42, 0.58, 4.99]]}}, "density": {"method": "The volume that VASP's r²SCAN+rVV10 gave after the learned potential's quench.", "known_error": "It was 4% from the measured density (root mean square) in 45 oxide glasses and dense films.", "g_per_cm3": 6.16}, "thermal_conductivity": {"method": "Calculated by the harmonic theory of Allen and Feldman, in r²SCAN+rVV10 without spin, by our plane-wave PAW DFT code. That relaxed the cell's atoms again at its volume, to 0.003 eV/Å, and found its force constants by perturbation theory, at 500 eV and Γ. They were interpolated to 4×4×4 wavevectors, with the long-ranged forces of the Born charges. A mode's diffusivity sums its couplings to the others by the heat flux, and we gave that sum's delta function a Gaussian's standard deviation of 0.9 meV, which is four spacings of the lower half of the modes. The modes have Bose–Einstein statistics, and the structure is frozen at every temperature. Anharmonicity, the long free paths of sound waves, any electrons' heat and a film's interfaces are left out.", "known_error": "It usually reads low, and it failed its check on films. For about 55 bulk oxide glasses at room temperature, it gave a median 0.8 of the measured value, and 0.65 to 1.1 for eight in ten. About a quarter of those were measured as diffusivities, which we multiplied by our own heat capacities. For 19 oxide and nitride films the median was 0.8 too, but that range was 0.5 to 1.6, and it predicted the changes between one laboratory's films no better than assuming none. In–Zn and In–Ga–Zn oxides read 0.45 to 0.75, and no oxide of Hf or Zr could be checked. Other temperatures are nearly unchecked, and the cold values can be much lower still, as Si₃N₄'s was at 100 K.", "at_300_k_w_per_m_k": 0.806, "along_x_y_and_z_at_300_k_w_per_m_k": [0.801, 0.824, 0.793], "by_temperature_w_per_m_k": {"100 K": 0.482, "150 K": 0.616, "200 K": 0.705, "250 K": 0.765, "300 K": 0.806, "400 K": 0.854, "500 K": 0.879, "600 K": 0.894}}, "dielectric_response": {"method": "Perturbation theory in r²SCAN+rVV10 by our DFT code, on a shifted 2×2×2 mesh, with the ions' part from the harmonic modes at Γ. One soft mode can dominate that part in a cell.", "known_error": "These weren't themselves checked against measurements. In 356 oxide cells both constants were a median 2% above those of a method in VASP, whose static constant erred by about 25% against measured oxides. That one was 1.6 to 1.8 times too high for five of nine films with much La or Zr, and only 0.4 to 0.6 of the four highest measured constants, those of Nb₂O₅, SrTa₂O₆, LaLuO₃ and a bismuth borate.", "electronic_dielectric_constant": 4.47, "static_dielectric_constant": 15.3, "mean_born_charges_e": {"In": 3.22, "O": -2.12, "Zn": 2.1}}, "run_times": ["r²SCAN+rVV10 relaxation, perturbation theory with a field and Allen–Feldman sums in our DFT code (102 atoms): 860 s on 16 vCPUs (AMD EPYC)."]}